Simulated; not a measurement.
{"formula": "Ti2WNi", "space_group": "P4/mmm", "property": "relaxed structure and formation energy", "method": {"name": "r²SCAN", "program": "dft", "known_error": "On alloys and other crystals with few anions or none in our tests, it missed measured formation enthalpies by 0.05 eV per atom and volumes by 1.5% on average. Its competing phases and elements may have used any of our builds. Put on one zero, their energies agreed within 0.13 meV per atom in nine of ten, but about one magnetic run in fifty ended in another state."}, "notes": ["A learned potential took the relaxation's first steps, and DFT finished it. No distortion of lower symmetry was looked for, except any that an order of spins or orbitals brings, so the crystal may be unstable against one.", "The values with spin–orbit coupling rest on a further run, with no atom moved. All the others leave it out.", "The hull is built from a list of measured and predicted phases of these elements, in the same method. Most of those were relaxed by a learned potential and then loosely by DFT, which in a few left the potential's cell as it was.", "In our tests the cohesive energies of 22 transition metals missed by 0.4 eV per atom on average, and a compound carries its elements' errors in proportion.", "The states at the Fermi level are averaged over about 0.1 eV.", "The formation energy is relative to ω-Ti (lower in r²SCAN than its usual form), bcc W and ferromagnetic fcc Ni."], "structure": {"cell": {"a": 3.113, "c": 6.063}, "sites": [["Ti", "2g", 0, 0, 0.2547], ["W", "1c", 0.5, 0.5, 0], ["Ni", "1d", 0.5, 0.5, 0.5]], "relaxed_in": "r²SCAN", "before_relaxation": {"source": "a calculated one from the Alexandria database", "space_group": "P4/mmm", "cell": {"a": 3.134, "c": 6.09}, "sites": [["Ti", "2g", 0, 0, 0.2538], ["W", "1c", 0.5, 0.5, 0], ["Ni", "1d", 0.5, 0.5, 0.5]]}}, "values": {"formation_energy_eV_per_atom": -0.181, "energy_above_hull_meV_per_atom": 53, "cohesive_energy_eV_per_atom": 5.68, "band_gap_eV": 0.0, "states_at_fermi_level_per_eV_per_atom": 0.82, "unenhanced_sommerfeld_coefficient_mJ_per_K2_per_mol_of_atoms": 1.93, "density_g_per_cm3": 9.56, "volume_Å3_per_atom": 14.69, "magnetic_order": "none", "formation_energy_with_spin_orbit_eV_per_atom": -0.173, "band_gap_with_spin_orbit_eV": 0.0, "states_at_fermi_level_with_spin_orbit_per_eV_per_atom": 0.83, "dimensions_of_bonding": 3, "is_polar": false, "nearest_neighbours_Å": {"Ti–Ni": 2.66, "Ti–W": 2.69}, "neighbours": {"Ti": "4 Ni at 2.66 Å, 4 W at 2.69 Å and 6 Ti (1 at 2.97, 1 at 3.09 and 4 at 3.11 Å)", "W": "8 Ti at 2.69 Å, 2 Ni at 3.03 Å and 4 W at 3.11 Å", "Ni": "8 Ti at 2.66 Å, 2 W at 3.03 Å and 4 Ni at 3.11 Å"}, "lowest_mixture_of_other_formulas": [{"formula": "Ti2Ni", "space_group": "Fd-3m", "share_of_atoms": 0.562, "formation_energy_eV_per_atom": -0.28, "structure_is_from": "the Materials Project"}, {"formula": "TiW4", "space_group": "R-3m", "share_of_atoms": 0.312, "formation_energy_eV_per_atom": -0.085, "structure_is_from": "our own calculations"}, {"formula": "TiNi", "space_group": "Cmcm", "share_of_atoms": 0.125, "formation_energy_eV_per_atom": -0.4, "structure_is_from": "the Materials Project"}], "energy_above_that_mixture_meV_per_atom": 53}, "notes_on_the_results": {"notes": ["Another structure of this formula, one built by analogy with a form of Ti₂MoNi, in space group Fm-3m, lies 28 meV per atom above the crystal.", "No lower state came from starting with parallel or opposed spins."]}, "run_times": {"relaxation_and_ground_state": ["The learned potential PET-OMat, first guess at the structure, which DFT may not use (4 atoms): 9 s on 4 vCPUs (AMD EPYC).", "r²SCAN single point, 15 runs: from 5 s (4 atoms, 512 k-points, light settings) to 22 s (8 atoms, 256 k-points, spin-polarised, light settings) on 4 vCPUs (Intel Xeon), summing to 3.4 min.", "r²SCAN relaxation (4 atoms, 600 k-points, 4 steps): 12 s on 4 vCPUs (Intel Xeon).", "r²SCAN relaxation (4 atoms, 3,584 k-points, 5 steps): 11 s on 16 vCPUs (Intel Xeon).", "r²SCAN single point with band energies (4 atoms, 810 k-points, bands at 325 k-points): 12 s on 4 vCPUs (Intel Xeon).", "r²SCAN single point with density of states (4 atoms, 2,744 k-points): 26 s on 4 vCPUs (Intel Xeon).", "r²SCAN+SOC single point with density of states (4 atoms, 2,744 k-points): 19 s on 16 vCPUs (Intel Xeon).", "Together these used 26 vCPU-minutes."]}}